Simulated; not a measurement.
{"formula": "V6W5Ge", "space_group": "Immm", "property": "orbital make-up of the electronic states", "method": {"name": "r²SCAN, with Löwdin's projections of the states", "program": "our DFT code", "known_error": "In our tests on 61 crystals, our DFT code and VASP agreed within 0.05 eV on a centre and 1 point on a share nine times in ten, but another choice of orbitals often changes a share by 10 to 60% of itself, and typically moves a centre by 0.1 eV, or by 0.3 for an early metal's d and 0.7 for a metal's p."}, "notes": ["Our DFT code projects the states on free atoms' orbitals, made orthogonal by Löwdin's method, and our own script averages over energy, so counts and shares are approximate.", "A shell's centre is the mean energy of the middle 80% of its filled states, over all its element's atoms, and its marks are the means around their 10% and 90% points. Its count includes its share of the bonds, so a formally empty shell has one too.", "Energies are from the Fermi level, and states are counted down to −17 eV. A shell may have gaps between its marks, so its centre is a mean and needn't be a level. Weight in a distant band can pull a mark far out, and the centre too.", "Densities of states are of both spins, and are converged to about 5%, except beside narrow peaks and in dips. Those at the Fermi level are averaged over about 0.1 eV, so beside a steep edge they take in its tail.", "The rest of the states lies in shells that aren't named, such as most elements' outer s, or in no orbital, as between the atoms. Most metals' empty p shells aren't projected on, so their neighbours' counts and shares take in part of that weight.", "These states are calculated without spin–orbit coupling, which would split W 5d."], "values": {"filled_shells": {"V 3d": {"electrons_per_atom": 3.9, "centre_eV": -1.77, "lower_mark_eV": -4.0, "upper_mark_eV": -0.4}, "W 5d": {"electrons_per_atom": 5.0, "centre_eV": -2.3, "lower_mark_eV": -4.2, "upper_mark_eV": -0.7}, "Ge 4s": {"electrons_per_atom": 1.4, "centre_eV": -9.73, "lower_mark_eV": -10.4, "upper_mark_eV": -4.9}, "Ge 4p": {"electrons_per_atom": 3.2, "centre_eV": -3.93, "lower_mark_eV": -5.9, "upper_mark_eV": -1.4}}, "states_at_the_fermi_level_per_eV_per_atom": 0.64, "mean_states_per_eV_per_atom_in_ranges_from_the_fermi_level": {"−1.5 to 0 eV": 1.14, "−0.3 to 0 eV": 0.82, "0 to 0.3 eV": 0.49, "0 to 1.5 eV": 0.58}, "shares_at_the_fermi_level_percent": {"V 3d": 54, "W 5d": 24, "Ge 4p": 3, "the rest": 19}, "states_at_the_fermi_level_per_eV_per_atom_of_its_element": {"V 3d": 0.69, "W 5d": 0.36, "Ge 4s": 0.036, "Ge 4p": 0.23}}, "structure": {"cell": {"a": 4.318, "b": 6.122, "c": 13.018}, "sites": [["V", "4g", 0, 0.2434, 0], ["V", "8l", 0, 0.2519, 0.3322], ["W", "2b", 0, 0.5, 0.5], ["W", "4i", 0, 0, 0.1683], ["W", "4j", 0.5, 0, 0.3383], ["Ge", "2c", 0.5, 0.5, 0]], "relaxed_in": "r²SCAN", "starting_structure": "a calculated one from the Alexandria database"}, "ground_state": {"method": "r²SCAN", "program": "our DFT code", "energy_above_hull_meV_per_atom": 72, "magnetic_order": "none"}, "notes_on_the_results": {"notes": ["Within 1.5 eV of the Fermi level the density of states, per eV and atom and averaged over about 0.1 eV, is highest (1.30) at the lower end of that range. Within 1.5 eV of the Fermi level it is lowest (0.37) at +1.30 eV."]}, "run_times": {"this_property": ["Our DFT code, r²SCAN single point with density of states (12 atoms, 9×9×9 k-mesh, 16×16×16 k-mesh for the density of states): 47 s on 16 vCPUs (AMD EPYC)."]}}